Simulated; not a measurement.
{"fragment": "MoHCp", "formula": "MoC5H6", "abbreviations": {"Cp": "cyclopentadienyl, C5H5"}, "face": "tetragonal MoSi₂(112)", "about": "Part of a network of reactions for the thermal atomic layer deposition of MoSi2 on itself. The slab was cut from the crystal at rev-vdW-DF2's lattice (a = 3.215, c = 7.867 Å), and is 8.3 Å thick, with its lowest 57% of atoms held and Si outermost. In rev-vdW-DF2 it had the lowest surface energy of 19 endings of 9 low-index faces that aren't polar, each in its smallest cell, at chemical potentials midway between those of the film's equilibria with its two neighbouring solids. In rev-vdW-DF2's tests of this slab with Cl, CO and an adatom, a finer k-mesh than the energies' moved an energy of adsorption by up to 0.02 eV (1.8%), a wider cell (where the site was the same) by 0.03 eV (2.3%), and more held layers by 0.09 eV (7.4%), where the percentages are of those energies' mean size. Its outer atoms shift off their symmetric places, in patterns that lie within 0.02 eV a cell of one another. The film is taken to be this form of the crystal, though it may grow in another, or be amorphous.", "method": "Plane-wave PAW DFT. rev-vdW-DF2 made the structures and vibrations, from starts that learned potentials proposed, and r²SCAN+rVV10, optB88-vdW and RPBE are single points on those structures. optB88-vdW is close kin to rev-vdW-DF2, so their agreement shows little, and RPBE has no dispersion, so it binds large fragments too weakly. A star marks what is adsorbed. Each fragment is alone in its cell on a clean face, where a film that grows is crowded and rough. Energies are electronic, with no zero-point energy unless they say so. The slab is Mo24Si60, with its lowest 48 atoms held, in a cell of 1.24 nm² by 25 Å, with a dipole correction. Its k-mesh is 2×2 shifted for structures and 3×3 for energies, which are extrapolated from a Gaussian smearing of 0.2 eV. Each energy had a search for lower electronic states. rev-vdW-DF2's also tested for a magnet, and the other methods have spin only where it found one. Free molecules and solids were relaxed in rev-vdW-DF2 too, in cells and meshes of their own, and each method has one cutoff for them and the slab. Atoms count as bonded within 1.22 times the sum of their covalent radii plus 0.1 Å, and hollows of different stacking aren't told apart. Wavenumbers are with the slab held still, so by the reduced mass the stretch of a bond to one of its atoms is too low, by up to about half where that atom is much the lighter.", "search": "The learned potential PET-MAD relaxed 112 starts, which were made by docking it at random sites. It then tried 96 changes to the lowest. Another learned potential relaxed 144 more starts. DFT relaxed 4 of the proposed structures.", "known_errors": ["Against 9 binding energies of H, O and small molecules on Ru, Rh and Ir, derived from measurements, the mean absolute error was 0.33 eV (29% of the mean size) in rev-vdW-DF2, 0.49 (43%) in r²SCAN+rVV10, 0.33 (29%) in optB88-vdW and 0.29 (25%) in RPBE. In rev-vdW-DF2, all of them were too strong. RPBE's error is mostly that of NH₃ and two alkanes, which it binds too weakly or not at all. In rev-vdW-DF2, 7 differences between them of over 0.2 eV (0.61 on average) were 25% off, and 100% had the right sign. So rev-vdW-DF2 missed our pass mark (0.2 eV and 25%, with differences under 50% off and 85% right in sign). Trends between faces are barely tested. No measured case had a halogen, a precursor or a large ligand, or was on Mo or a compound.", "In all 26 whole reactions that were checked against tabulated enthalpies (of metal halides, carbonyls and RuO₄), all four methods put the way from the gaseous precursor to the film too far uphill, by a mean 1.6 to 1.9 eV a molecule (47% to 57% of the mean size). Their spread doesn't show this error, and how it's shared among the steps is unknown.", "A random 75 early fragments were searched again, about three times as hard and from another seed. In rev-vdW-DF2 that found a state over 0.1 eV lower (3% of a mean formation energy) in 6 of them, by at most 0.8 eV. The larger ones among them had had about 50 to 65 starts on PET-MAD, where later ones have 112."], "first_starts_that_became_something_else_on_PET-MAD": {"Mo(Cp)* + H*": 1, "MoH* + (Cp)*": 1, "MoH2(cyclo[CCHCHCHCH])*": 1, "Mo(CpH)*": 1}, "formation_energy_eV": {"reaction": "Mo(solid) + 5 CH4(g) → MoH(Cp)* + 7 H2(g)", "rev-vdW-DF2": 3.65, "r²SCAN+rVV10": 4.11, "optB88-vdW": 3.76, "RPBE": 5.0, "range": "1.35 eV, 33% of their mean size (0.46 eV without RPBE)", "signs": "agree"}, "in_rev-vdW-DF2": {"bonded": "Mo to 2 Mo and 5 Si; H to 1 Mo", "bonds_to_the_slab_Å": {"Mo1–Si(s)": [2.56, 2.6, 2.61, 2.61, 2.67], "Mo1–Mo(s)": [3.22, 3.35], "H12–Mo(s)": [1.92]}, "own_bonds_Å": {"Mo1–C2": 2.32, "Mo1–C4": 2.32, "C2–C4": 1.43, "Mo1–C6": 2.32, "C4–C6": 1.43, "Mo1–C8": 2.33, "C6–C8": 1.43, "Mo1–C10": 2.33, "C2–C10": 1.43, "C8–C10": 1.43, "Mo1–H12": 1.84}, "bader_charge_e": 0.07, "bader_charges_e": {"Mo1": 0.64, "C2": -0.11, "C4": -0.13, "C6": -0.13, "C8": -0.13, "C10": -0.12}, "work_function_eV": {"clean": 4.58, "with_it": 3.87}, "d_band_centre_of_the_bonded_atoms_when_clean_eV": -0.28, "largest_move_of_a_slab_atom_Å": 0.6, "wavenumbers_cm-1": "58 66 78 148 173 194 352 362 377 436 586 589 793 809 812 815 828 885 888 985 988 1040 1043 1094 1111 1200 1239 1340 1344 1397 1403 3125 3126 3138 3140 3148", "poses_and_their_eV_above_it_on_the_structures_mesh": [["Mo to 2 Mo and 5 Si; H to 1 Mo", 0.0], ["Mo to 2 Mo and 5 Si; H to 1 Si", 0.22]], "structure_Å": "Mo1 0.00 0.00 0.87; C2 1.10 0.01 2.91; H3 2.19 0.05 2.98; C4 0.31 -1.18 2.85; H5 0.67 -2.20 2.93; C6 -1.07 -0.78 2.77; H7 -1.93 -1.44 2.74; C8 -1.11 0.65 2.81; H9 -2.01 1.26 2.85; C10 0.23 1.14 2.89; H11 0.54 2.18 2.93; H12 1.81 -0.13 0.61; Si(s) -0.01 0.11 -1.72; Mo(s) -0.79 2.56 -1.15; Mo(s) 2.44 -0.66 -1.12; Si(s) 1.48 1.80 -0.31; Si(s) -1.64 -1.54 -0.46; Si(s) -2.32 0.94 -0.03; Si(s) 0.79 -2.25 -0.03"}, "run_times": ["a search for a fragment's poses with the learned potential PET-MAD (96 atoms): 702 s on 16 vCPUs (AMD EPYC).", "relaxations with a learned potential, and not DFT (96 atoms): 32 s on one shared H100.", "rev-vdW-DF2 relaxation of a slab, 5 runs (84 to 96 atoms): 23 to 641 s each on 16 vCPUs (AMD EPYC, Intel Xeon).", "rev-vdW-DF2 single point on a slab, with a search for lower electronic states, 3 runs (84 to 96 atoms): 16 to 497 s each on 16 vCPUs (AMD EPYC, Intel Xeon).", "r²SCAN+rVV10 single point on a slab, with a search for lower electronic states, 2 runs (84 to 96 atoms): 92 to 128 s each on 16 vCPUs (AMD EPYC).", "optB88-vdW single point on a slab, with a search for lower electronic states, 2 runs (84 to 96 atoms): 29 to 40 s each on 16 vCPUs (AMD EPYC).", "RPBE single point on a slab, with a search for lower electronic states, 2 runs (84 to 96 atoms): 35 to 41 s each on 16 vCPUs (AMD EPYC).", "rev-vdW-DF2 force constants of an adsorbate by finite differences in the DFT code, 2 runs (96 atoms): 376 to 464 s each on 16 vCPUs (AMD EPYC)."]}